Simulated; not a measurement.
{"formula": "CdInPS", "space_group": "R3m", "property": "point defect", "of": {"defect": "P on S's site"}, "method": {"name": "r²SCAN+rVV10 supercell at one k-point, searched from several starting structures in PBEsol, corrected for its size, and set against HSE06's band edges", "program": "VASP 6.6.1, with our DFT code for the band edges and the permittivity, and pydefect 0.10.1 for the correction"}, "notes": ["Charges from +3 to −1 were calculated, in a supercell of 48 atoms whose images lie 11.0 Å apart. There, at one mean-value k-point, away from Γ, VASP relaxed 16 defect structures with PBEsol, and then, with r²SCAN+rVV10, the best at each charge that the defect held. A relaxation stops, often at its first step in the second functional, once it is predicted to gain under 4 meV more in the first or 8 meV in the second, and that gain is counted. One that runs out of steps may have up to 50 meV left. The size correction (after Kumagai and Oba) uses a static permittivity of 10.6 to 10.8 by axis.", "The remaining notes are on the crystal's structure and ground state.", "The gap in r²SCAN+rVV10 is typically 20 to 30% too narrow, by our tests."], "caution": "Some of these results are doubtful; see the notes after them.", "values": {"host_band_gap_eV": 1.58, "stable_charges": [0, -1], "transition_levels": [{"charges": "0/-1", "above_valence_band_eV": 0.12, "below_conduction_band_eV": 1.46, "kind": "probably a shallow acceptor"}], "formation_energy_with_fermi_level_at_valence_band_top_eV": {"+1": 1.5, "0": 1.24, "-1": 1.36}, "formation_energy_with_fermi_level_in_mid_gap_eV": 0.57, "growth_for_these_energies": {"favours_the_defect": "most", "chemical_potentials_from_elements_at_0_K_eV": {"P": -0.24, "S": -1.53}, "in_equilibrium_with": ["the phases into which the crystal would decompose, in its place", "solid CdS from the Materials Project", "solid CdP₂ from the Materials Project", "solid Cd₃P₂ from the Materials Project"]}, "opposite_growth": {"chemical_potentials_from_elements_at_0_K_eV": {"P": -0.63, "S": -1.34}, "in_equilibrium_with": ["the phases into which the crystal would decompose, in its place", "solid InP from the Materials Project", "solid InS from the Materials Project"], "adds_to_formation_energy_eV": 0.58}, "unpaired_electrons": {"0": 1, "-1": 0}}, "structure": {"cell": {"a": 4.148, "c": 20.371}, "sites": [["Cd", "3a", 0, 0, 0], ["In", "3a", 0, 0, 0.4966], ["P", "3a", 0, 0, 0.1242], ["S", "3a", 0, 0, 0.6208]], "relaxed_in": "r²SCAN+rVV10", "starting_structure": "a calculated one, made by putting other elements into a structure from the Materials Project or the Crystallography Open Database and relaxing it with the learned potential PET-OMat"}, "ground_state": {"method": "r²SCAN+rVV10", "program": "our DFT code", "energy_above_hull_meV_per_atom": 12, "magnetic_order": "none"}, "notes_on_the_results": {"notes": ["Aligned by the mean electrostatic potential, HSE06's valence-band top lies 0.25 eV below r²SCAN+rVV10's, and its conduction-band bottom 0.19 eV above r²SCAN+rVV10's, whose gap is 1.14 eV with the supercell's settings. Unless it is said below, a deep level stays put while those edges move, so its depth changes by that edge's shift.", "No positive state was found to be stable in the gap (though the crossing (+1/0) lies only 0.26 eV inside the valence band). At a charge of 0 the hole has a wide orbital made of the band's own states, so that hole's energy is counted from the valence-band top, and moves with it from r²SCAN to HSE06.", "At a charge of −1, it has 1 In at 2.47 Å and 3 Cd at 2.49 Å, where S had 1 In at 2.53 Å and 3 Cd at 2.57 Å. At a charge of 0, with one unpaired electron and 32% of the atoms' spin on three P, it has 3 Cd at 2.50 Å and 1 In at 2.50 Å, where S had 1 In at 2.53 Å and 3 Cd at 2.57 Å.", "At a charge of +1 it or the atoms near it can rearrange, but the best such structure that was found misses being stable by 0.26 eV where it comes nearest: it has 1 S at 2.21 Å, 2 Cd at 2.51 to 2.55 Å and 1 In at 2.56 Å, where S had 1 In at 2.53 Å and 3 Cd at 2.57 Å (of which 1 Cd is now 3.84 Å away), and lies 0.9 Å off the site, and one S atom has moved 1.1 Å towards the defect's site.", "These energies put the crystal 12 meV per atom above its competing phases of other formulas, which is within the functional's error, so it is taken as level with them, which narrows the chemical potentials' range or fixes them.", "With the Fermi level at the valence-band top, the formation energy is 2.70 eV at a charge of +3 and 1.97 eV at +2. By these runs those charges are never stable, and in a larger cell the defect may not keep them.", "With the Fermi level less than 0.22 eV below the conduction-band bottom its energy is below zero, so it would form until it had pushed the Fermi level back.", "The level (0/−1) is probably shallow, since nearly all of its depth is the correction for the cell's size. Only the nearest neighbours are listed, so longer bonds may be left out."], "on_the_method": {"known_error": "This sort of defect wasn't checked systematically, but donors' levels deeper than 0.1 eV were 0.4 eV from measured ones on average, and anion vacancies' 0.6 eV; formation energies were 0.5 eV off for Schottky and Frenkel pairs, nearly all in halides, and a like calculation of neutral oxygen vacancies was 0.8 eV off."}}, "run_times": {"this_property": ["Our DFT code, r²SCAN single point, 2 runs (4 atoms): 5 s (108 k-points) and 9 s (392 k-points) on 4 vCPUs (AMD EPYC).", "Our DFT code, r²SCAN single point with band energies, 2 runs (4 atoms, 108 k-points): 5 s (bands at 3 k-points) and 8 s (bands at 68 k-points) on 4 vCPUs (AMD EPYC).", "Our DFT code, HSE06 single point (4 atoms, 196 k-points): 12 s on 16 vCPUs (AMD EPYC).", "Our DFT code, r²SCAN single point with band energies (4 atoms, 196 k-points, bands at 4 k-points): 5 s on 4 vCPUs (AMD EPYC 9R45).", "Our DFT code, r²SCAN DFPT Γ-point phonons, permittivity and Born charges with their ground state (4 atoms, 256 k-points, 864-point k-mesh for the density and further k-points of its own for the field's response): 62 s on 4 vCPUs (Intel Xeon 6975P-C).", "pydefect, finite-size charge corrections, 18 runs: 2 to 4 s each on 4 vCPUs (AMD EPYC), summing to 49 s.", "Its runs, timed or not, include those on the perfect crystal, and any on an element, but not those behind its hull of competing phases."]}}